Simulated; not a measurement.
{"formula": "HfZr3O", "space_group": "Pm-3m", "property": "surface energy and work function", "of": {"face": "(1 0 0)", "terminations": ["HfZr, with Zr2O at 2.27 Å beneath it as cut", "Zr2O, with HfZr at 2.27 Å beneath it as cut"]}, "method": {"name": "r²SCAN on a slab", "program": "dft", "known_error": "In our r²SCAN tests, work functions were 0.2 eV too low on average and up to 0.7 (37 faces of 16 crystals), and five elements' mean surface energies within 21% of measurement; compounds' are untested."}, "notes": ["The surface stress is rough: in our test on one face of a metal, it went from 0.8 to 1.9 N/m with the mesh and the thickness.", "The cut breaks 19.5 Hf–Zr (3.21 Å), 19.5 Zr–Zr (3.21 Å) and 4.9 Zr–O (2.27 Å) bonds per nm², for the two new faces together.", "The slab's two sides differ, so its energy and stress are their means, and any pair of numbers is in the order of the terminations.", "The slab is bare and stoichiometric. A learned potential (PET-OMat) chose its cut and starting positions, from which r²SCAN relaxed it, with its middle held. A reconstruction may have been missed, and no other thickness was tried.", "The values leave out spin–orbit coupling."], "values": {"mean_surface_energy_J_per_m2": 1.64, "work_function_eV": [4.02, 2.97], "mean_tensile_surface_stress_averaged_over_directions_N_per_m": 2.6, "outer_atoms_move_out_from_slab_middle_A": [{"Hf": -0.09, "Zr": -0.1}, {"Zr": -0.12, "O": 0.16}]}, "structure": {"cell": {"a": 4.534}, "sites": [["Hf", "1a", 0, 0, 0], ["Zr", "3c", 0, 0.5, 0.5], ["O", "1b", 0.5, 0.5, 0.5]], "relaxed_in": "r²SCAN", "starting_structure": "a calculated one from the Alexandria database", "slab": {"atoms": 15, "thickness_A": 13.6, "surface_cell": {"a": 4.53, "b": 4.53, "gamma": 90.0}}}, "ground_state": {"method": "r²SCAN", "program": "dft", "energy_above_hull_meV_per_atom": 38, "magnetic_order": "none"}, "run_times": {"this_property": ["The learned potential PET-OMat, first guess at the structure, which DFT may not use (5 atoms): 7 s on 4 vCPUs (AMD EPYC).", "The learned potential PET-OMat, screening and relaxations of candidate slabs, 3 runs (at most 112 atoms): from 35 s (1 face) to 1.7 min (7 faces) on 16 vCPUs (AMD EPYC), summing to 3.0 min.", "r²SCAN relaxation in a fixed cell, 2 runs (cell with vacuum): 74 s (15 atoms, 64 k-points, 5 steps) and 76 s (30 atoms, 36 k-points, 6 steps) on 4 vCPUs (Intel Xeon).", "r²SCAN relaxation in a fixed cell (60 atoms, 24 k-points, cell with vacuum, 5 steps): 2.1 min on 16 vCPUs (AMD EPYC).", "r²SCAN single point, 4 runs: from 13 s (5 atoms, 2,160 k-points) to 98 s (10 atoms, 1,125 k-points) on 4 vCPUs, summing to 3.5 min.", "r²SCAN single point, 2 runs (cell with vacuum): 87 s (30 atoms, 81 k-points) and 2.1 min (60 atoms, 45 k-points) on 16 vCPUs (AMD EPYC).", "r²SCAN relaxation in a fixed cell, 2 runs (cell with vacuum): 55 s (25 atoms, 48 k-points, 5 steps) and 67 s (50 atoms, 24 k-points, 6 steps) on 16 vCPUs (AMD EPYC).", "r²SCAN single point, 3 runs: from 23 s (10 atoms, 1,134 k-points) to 78 s (50 atoms, 54 k-points, cell with vacuum) on 16 vCPUs (AMD EPYC), summing to 2.6 min.", "r²SCAN single point (5 atoms, 2,268 k-points): 40 s on 4 vCPUs (AMD EPYC).", "Together these used 4.0 vCPU-hours.", "These runs were for 5 cuts of its faces together."]}}